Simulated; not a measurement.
{"formula": "Ca4ScPd5", "space_group": "P4/mmm", "property": "plasma frequency and Fermi velocity", "method": {"name": "r²SCAN", "program": "The DFT code and BoltzTraP2 26.3.1", "known_error": "In our tests on 28 metals, its plasma frequencies missed the measured ones by 13% in the median and were mostly too high, most of all in the magnets Fe and FeSn, at 1.7 and 2.6 times the measured."}, "notes": ["BoltzTraP2 interpolated the bands from 11700 irreducible k-points. The sums over the Fermi surface are at 300 K, without spin–orbit coupling. The plasma frequency is Drude's, unscreened. All electrons are taken to have one mean free path λ, which isn't calculated. Correlations that make electrons heavier are left out."], "structure": {"cell": {"a": 3.42, "c": 17.738}, "sites": [["Ca", "2g", 0, 0, 0.1955], ["Ca", "2g", 0, 0, 0.3984], ["Sc", "1a", 0, 0, 0], ["Pd", "1d", 0.5, 0.5, 0.5], ["Pd", "2h", 0.5, 0.5, 0.0828], ["Pd", "2h", 0.5, 0.5, 0.2962]], "relaxed_in": "r²SCAN", "starting_structure": "a calculated one from the Alexandria database"}, "values": {"plasma_frequency_eV": 4.44, "rms_fermi_velocity_1e5_m_per_s": 6.25, "resistivity_times_mean_free_path_1e-16_ohm_m2": 17.0, "lowest_plasma_frequency_eV": 3.91, "highest_plasma_frequency_eV": 4.68, "resistivity_times_mean_free_path_along_best_axis_1e-16_ohm_m2": 15.1, "resistivity_times_mean_free_path_along_worst_axis_1e-16_ohm_m2": 22.4}, "ground_state": {"method": "r²SCAN", "program": "dft", "energy_above_hull_meV_per_atom": 12, "magnetic_order": "none"}, "notes_on_the_results": {"notes": ["The plasma frequency is 4.68 eV in the ab plane and 3.91 along c, with a root mean square of 4.44. On their own k-mesh, these sums have 0.40 states per eV and atom at the Fermi level.", "The resistivity times λ is 15.1 × 10⁻¹⁶ Ω m² in the ab plane and 22.4 along c, with a harmonic mean of 17.0."]}, "run_times": {"this_property": ["r²SCAN single point with band energies (10 atoms, 256 k-points, bands at 56 k-points): 25 s on 4 vCPUs (AMD EPYC).", "r²SCAN single point with band energies, 25 runs (10 atoms, 256 k-points): from 12 s (bands at 126 k-points) to 41 s (bands at 1,170 k-points) on 16 vCPUs (AMD EPYC), summing to 10 min.", "BoltzTraP2, band interpolation and Boltzmann transport, 5 runs (10 atoms, 8 bands): from 9 s (275 irreducible k-points) to 23 s (1,624 irreducible k-points) on 4 vCPUs (AMD EPYC), summing to 66 s.", "BoltzTraP2, band interpolation and Boltzmann transport, 2 runs (10 atoms, 8 bands): 2.1 min (4,300 irreducible k-points) and 14 min (11,700 irreducible k-points) on 32 vCPUs (AMD EPYC).", "Together these used 11 vCPU-hours."]}}